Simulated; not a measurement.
{"formula": "MnCo2NiN", "space_group": "P4/mmm", "property": "magnetic moments under pressure", "method": {"name": "r²SCAN, from cells of slightly less and more volume with the shape and atoms relaxed, at 0 K", "program": "dft", "known_error": "In our tests of r²SCAN on three strongly magnetic metals, the net moment's fall with pressure was within 12% of the measured one in two of them, but three times too small in YFe₂, and in 29 crystals whose d ln m/d ln V was 1 or more, another meta-GGA found no magnetic order in half, and typically differed by a factor of two in the rest."}, "notes": ["The remaining notes are on the crystal's structure and ground state.", "r²SCAN can give a metal moments that are too large, or that the real one lacks, and can choose the wrong order."], "values": {"log_moment_slope_with_log_volume": 0.63, "hydrostatic_bulk_modulus_GPa": 199}, "structure": {"cell": {"a": 3.693, "c": 3.892}, "sites": [["Mn", "1a", 0, 0, 0], ["Co", "2e", 0, 0.5, 0.5], ["Ni", "1c", 0.5, 0.5, 0], ["N", "1b", 0, 0, 0.5]], "relaxed_in": "r²SCAN", "starting_structure": "a calculated one from the Alexandria database"}, "ground_state": {"method": "r²SCAN", "program": "dft", "energy_above_hull_meV_per_atom": 135, "magnetic_order": "ferromagnetic"}, "notes_on_the_results": {"notes": ["With 2% less and more volume (steps of 0.02 in ln V), and the shape and atoms relaxed, in the same magnetic order, the pressure changes by +4.10 and −3.87 GPa, which is a bulk modulus of 199 GPa. Each 1% of volume changes a by 0.29% and c by 0.41%.", "The integral of the spin density's size, which is 1.64 μB per atom, changes by −1.46% when squeezed and by +1.08% when stretched, so d ln m/d ln V is 0.63. The net moment changes by −0.088 and +0.057 μB per formula unit."]}, "run_times": {"this_property": ["r²SCAN relaxation in a fixed cell, 5 runs (5 atoms, 1,568 k-points, spin-polarised, 1 step): 7 to 10 s each on 16 vCPUs (Intel Xeon), summing to 40 s."]}}